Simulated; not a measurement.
{"fragment": "Mo(OH)N", "formula": "MoHNO", "face": "β-Mo₂N(001)", "about": "Part of a network of reactions for the thermal atomic layer deposition of Mo2N on itself. The slab was cut from the crystal at rev-vdW-DF2's lattice (a = 4.244, c = 7.987 Å), and is 10.3 Å thick, with its lowest 67% of atoms held and Mo and N outermost. In rev-vdW-DF2 it had the lowest surface energy of 12 endings with the film's own formula, of 8 low-index faces that aren't polar, each in its smallest cell. In rev-vdW-DF2's tests of this slab with Cl, CO and an adatom, a finer k-mesh than the energies' moved an energy of adsorption by up to 0.03 eV (1.3%), a wider cell (where the site was the same) by 0.01 eV (0.4%), and more held layers by 0.01 eV (0.6%), where the percentages are of those energies' mean size. In rev-vdW-DF2 3.5% of the bulk crystal's phonon modes are imaginary, down to 125i cm⁻¹, so it may distort, though this slab didn't. By that functional's static energies this ending would take up more N wherever the film is stable, so a lone fragment here binds to a face that would probably be partly covered. Vibrations are taken on a rigid slab, so by the reduced mass the stretch of a bond to one of its N, other than H's, can be a quarter or more too low. The film is taken to be this form of the crystal, though it may grow in another, or be amorphous.", "method": "Plane-wave PAW DFT. rev-vdW-DF2 made the structures and vibrations, from starts that learned potentials proposed, and r²SCAN+rVV10, optB88-vdW and RPBE are single points on those structures. optB88-vdW is close kin to rev-vdW-DF2, so their agreement shows little, and RPBE has no dispersion, so it binds large fragments too weakly. A star marks what is adsorbed. Each fragment is alone in its cell on a clean face, where a film that grows is crowded and rough. Energies are electronic, with no zero-point energy unless they say so. The slab is Mo72N36, with its lowest 72 atoms held, in a cell of 1.08 nm² by 27.5 Å, with a dipole correction. Its k-mesh is 2×2 shifted for structures and 3×3 shifted for energies, which are extrapolated from a Gaussian smearing of 0.2 eV. Each energy had a search for lower electronic states. rev-vdW-DF2's also tested for a magnet, and the other methods have spin only where it found one. Free molecules and solids were relaxed in rev-vdW-DF2 too, in cells and meshes of their own, and each method has one cutoff for them and the slab. Atoms count as bonded within 1.22 times the sum of their covalent radii plus 0.1 Å, and hollows of different stacking aren't told apart. Wavenumbers are with the slab held still, so by the reduced mass the stretch of a bond to one of its atoms is too low, by up to about half where that atom is much the lighter.", "search": "The learned potential PET-MAD relaxed 112 starts, which were made by docking it at random sites. It then tried 64 changes to the lowest. Another learned potential relaxed 144 more starts. DFT relaxed 5 of the proposed structures.", "known_errors": ["Against 9 binding energies of H, O and small molecules on Ru, Rh and Ir, derived from measurements, the mean absolute error was 0.33 eV (29% of the mean size) in rev-vdW-DF2, 0.49 (43%) in r²SCAN+rVV10, 0.33 (29%) in optB88-vdW and 0.29 (25%) in RPBE. In rev-vdW-DF2, all of them were too strong. RPBE's error is mostly that of NH₃ and two alkanes, which it binds too weakly or not at all. In rev-vdW-DF2, 7 differences between them of over 0.2 eV (0.61 on average) were 25% off, and 100% had the right sign. So rev-vdW-DF2 missed our pass mark (0.2 eV and 25%, with differences under 50% off and 85% right in sign). Trends between faces are barely tested. No measured case had a halogen, a precursor or a large ligand, or was on Mo or a compound.", "In all 26 whole reactions that were checked against tabulated enthalpies (of metal halides, carbonyls and RuO₄), all four methods put the way from the gaseous precursor to the film too far uphill, by a mean 1.6 to 1.9 eV a molecule (47% to 57% of the mean size). Their spread doesn't show this error, and how it's shared among the steps is unknown.", "A random 75 early fragments were searched again, about three times as hard and from another seed. In rev-vdW-DF2 that found a state over 0.1 eV lower (3% of a mean formation energy) in 6 of them, by at most 0.8 eV. The larger ones among them had had about 50 to 65 starts on PET-MAD, where later ones have 112."], "first_starts_that_became_something_else_on_PET-MAD": {"MoN* + OH*": 1}, "formation_energy_eV": {"reaction": "Mo(solid) + NH3(g) + H2O(g) → Mo(OH)N* + 2 H2(g)", "rev-vdW-DF2": -0.6, "r²SCAN+rVV10": -0.61, "optB88-vdW": -0.79, "RPBE": 0.15, "range": "0.94 eV, 175% of their mean size (0.19 eV without RPBE)", "signs": "differ, but only by RPBE's"}, "in_rev-vdW-DF2": {"bonded": "Mo to 4 Mo; N to 1 Mo; O to 1 Mo", "bonds_to_the_slab_Å": {"Mo1–Mo(s)": [2.62, 2.68, 2.71, 2.81], "N2–Mo(s)": [1.98], "O3–Mo(s)": [2.18]}, "own_bonds_Å": {"Mo1–N2": 1.79, "Mo1–O3": 2.05, "O3–H4": 0.97}, "bader_charge_e": -0.78, "bader_charges_e": {"Mo1": 0.87, "N2": -1.04, "O3": -1.18, "H4": 0.56}, "work_function_eV": {"clean": 4.15, "with_it": 4.18}, "d_band_centre_of_the_bonded_atoms_when_clean_eV": -0.3, "largest_move_of_a_slab_atom_Å": 0.15, "wavenumbers_cm-1": "112 137 164 193 229 272 298 448 522 666 794 3698", "poses_and_their_eV_above_it_on_the_structures_mesh": [["Mo to 4 Mo; N to 1 Mo; O to 1 Mo", 0.0], ["Mo to 4 Mo; N to 1 Mo; O to 1 Mo", 0.19], ["Mo to 4 Mo; N to 2 Mo", 0.2], ["Mo to 4 Mo; N to 2 Mo; O to 1 Mo", 0.36], ["Mo to 4 Mo; N to 1 Mo", 0.46]], "structure_Å": "Mo1 0.00 0.00 1.51; N2 -1.29 -1.22 1.76; O3 1.41 1.44 1.91; H4 1.54 2.24 2.45; Mo(s) -1.52 -1.46 -0.19; Mo(s) 1.52 1.56 -0.26; Mo(s) -1.41 1.46 -0.22; Mo(s) 1.40 -1.38 -0.22"}, "run_times": ["a search for a fragment's poses with the learned potential PET-MAD (112 atoms): 608 s on 16 vCPUs (AMD EPYC).", "relaxations with a learned potential, and not DFT (112 atoms): 19 s on one shared H100.", "rev-vdW-DF2 relaxation of a slab, 6 runs (108 to 112 atoms): 56 to 758 s each on 16 vCPUs (AMD EPYC, Intel Xeon).", "rev-vdW-DF2 single point on a slab, with a search for lower electronic states, 3 runs (108 to 112 atoms): 31 to 1,487 s each on 16 vCPUs (AMD EPYC, Intel Xeon).", "r²SCAN+rVV10 single point on a slab, with a search for lower electronic states, 2 runs (108 to 112 atoms): 227 to 392 s each on 16 vCPUs (AMD EPYC, Intel Xeon).", "optB88-vdW single point on a slab, with a search for lower electronic states, 2 runs (108 to 112 atoms): 95 to 132 s each on 16 vCPUs (Intel Xeon).", "RPBE single point on a slab, with a search for lower electronic states, 2 runs (108 to 112 atoms): 81 to 122 s each on 16 vCPUs (Intel Xeon).", "rev-vdW-DF2 force constants of an adsorbate by finite differences in the DFT code (112 atoms): 658 s on 16 vCPUs (Intel Xeon)."]}